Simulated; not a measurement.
{"formula": "YAsOSe2", "space_group": "P4/nmm", "property": "Seebeck coefficient against doping and temperature", "of": {"carriers": "holes"}, "method": {"name": "Boltzmann equation at a constant relaxation time, on r²SCAN's bands with spin–orbit coupling and without rVV10", "program": "The DFT code and BoltzTraP2 26.3.1", "known_error": "In our tests on six undoped semimetals at 300 K, it had the wrong sign in four, and missed the measured coefficients by 9 to 177 μV/K. In later tests with the DFT code on ScAs and WSi₂, whose bands overlap by over 1 eV, it had the right signs, and missed their small coefficients by up to 7 μV/K. In our tests on 18 doped crystals with gaps under 1 eV in r²SCAN, it missed 76 measured coefficients by 24 μV/K in the median, and nine in ten by under 100. Our checks add no k-points between the lines that a note describes, so a value can occasionally be off by several times what they show, above all where many bands cross near an edge, as in a supercell."}, "notes": ["The undoped values hang on the gap, and the coefficient above all on the assumption that electrons and holes have the same relaxation time.", "Each mass is that of one parabolic band with as many holes and the same conductivity or Seebeck coefficient. Those are of the holes alone, and count the undoped crystal's own among them.", "While one sign of carrier conducts, the coefficient depends on how the relaxation time changes with energy, and not on its length. The second set of values has scattering in proportion to the density of states, which in doped crystals missed measurements by more, nearly always falling short, and sometimes had the wrong sign.", "Doping only moves the Fermi level in the static crystal's bands, which is crude at 10²¹ per cm³. Phonon drag and polarons are left out, and whether the crystal can be so doped or so heated isn't calculated."], "caution": "Some of these results are doubtful; see the notes after them.", "values": {"net_doping_per_cm3": [1e+18, 1e+19, 1e+20, 1e+21], "seebeck_coefficient_microvolt_per_K": {"300 K": [null, 158, 30, 73], "600 K": [-1, 52, 81, 110], "900 K": [-56, -36, 93, 128]}, "seebeck_coefficient_with_scattering_by_density_of_states_microvolt_per_K": {"300 K": [222, null, -7, 4], "600 K": [null, null, 20, -11], "900 K": [null, null, 44, -16]}, "seebeck_coefficient_by_axis_microvolt_per_K": {"a": {"300 K": [null, null, 30, 73], "600 K": [-1, 52, 81, 110], "900 K": [-56, -36, 93, 128]}, "c": {"300 K": [null, null, null, null], "600 K": [null, null, null, null], "900 K": [null, null, null, null]}}, "conductivity_over_relaxation_time_1e18_per_ohm_m_s": {"300 K": [null, null, 26, 110], "600 K": [7.5, 8.3, 23, 120], "900 K": [18, 18, 24, 110]}, "conductivity_over_relaxation_time_by_axis_1e18_per_ohm_m_s": {"a": {"300 K": [null, null, 38, 170], "600 K": [11, 12, 35, 170], "900 K": [27, 27, 35, 170]}, "c": {"300 K": [null, null, null, null], "600 K": [null, null, null, null], "900 K": [null, null, null, null]}}, "undoped_seebeck_coefficient_microvolt_per_K": {"300 K": null, "600 K": -8, "900 K": -59}, "undoped_seebeck_coefficient_with_scattering_by_density_of_states_microvolt_per_K": {"300 K": 212, "600 K": null, "900 K": null}, "undoped_seebeck_coefficient_by_axis_microvolt_per_K": {"a": {"300 K": null, "600 K": -8, "900 K": -59}, "c": {"300 K": null, "600 K": null, "900 K": null}}, "undoped_conductivity_over_relaxation_time_1e18_per_ohm_m_s": {"300 K": null, "600 K": 7.5, "900 K": 18}, "undoped_conductivity_over_relaxation_time_by_axis_1e18_per_ohm_m_s": {"a": {"300 K": null, "600 K": 11, "900 K": 27}, "c": {"300 K": null, "600 K": null, "900 K": null}}, "undoped_carriers_of_each_sign_per_cm3": {"300 K": 1.3e+18, "600 K": 1.4e+19, "900 K": 4.4e+19}, "fermi_level_below_the_valence_band_top_eV": {"300 K": [-0.04, 0.02, 0.17, 0.45], "600 K": [-0.01, 0.01, 0.15, 0.42], "900 K": [0.02, 0.02, 0.11, 0.39]}, "conductivity_mass_in_electron_masses": {"300 K": [null, null, 0.11, 0.25], "600 K": [0.08, 0.082, 0.12, 0.24], "900 K": [0.12, 0.12, 0.15, 0.25]}, "seebeck_mass_in_electron_masses": {"300 K": [null, 0.32, 0.22, 2.5], "600 K": [0.31, 0.31, 0.32, 2.0], "900 K": [0.41, 0.42, 0.5, 1.6]}, "highest_power_factor_over_relaxation_time_1e10_W_per_m_K2_s": {"300 K": null, "600 K": 140, "900 K": 180}, "doping_at_that_power_factor_per_cm3": {"300 K": null, "600 K": 1e+21, "900 K": 1e+21}, "seebeck_coefficient_at_that_power_factor_microvolt_per_K": {"300 K": null, "600 K": 110, "900 K": 128}, "with_a_coefficient_of_at_least_100_microvolt_per_K": {"highest_power_factor_over_relaxation_time_1e10_W_per_m_K2_s": {"300 K": null}, "doping_at_that_power_factor_per_cm3": {"300 K": null}, "seebeck_coefficient_at_that_power_factor_microvolt_per_K": {"300 K": null}}, "gap_of_these_bands_eV": 0.12}, "structure": {"origin_choice": 2, "cell": {"a": 3.821, "c": 13.956}, "sites": [["Y", "2c", 0.25, 0.25, 0.0819], ["As", "2c", 0.25, 0.25, 0.6376], ["O", "2a", 0.75, 0.25, 0], ["Se", "2c", 0.25, 0.25, 0.3936], ["Se", "2c", 0.25, 0.25, 0.8069]], "relaxed_in": "r²SCAN+rVV10", "starting_structure": "a guess, made by putting other elements into a structure that a learned potential had relaxed, and scaling its cell"}, "ground_state": {"method": "r²SCAN+rVV10", "program": "dft", "energy_above_hull_meV_per_atom": 40, "magnetic_order": "none"}, "notes_on_the_results": {"notes": ["The undoped crystal's own electrons and holes change the coefficient by 10 μV/K or more up to 10¹⁸ per cm³ at 300 K, up to 10¹⁹ at 600 K and up to 10²⁰ at 900 K, and the second set's often at heavier doping and lower temperature too. Those values, of which some even have their sign reversed, hang on the gap, and on giving electrons and holes the same relaxation time. r²SCAN usually makes a gap too narrow.", "The bands have a gap of 0.12 eV, against a gap of 0.15 eV without spin–orbit coupling. A narrow gap or an overlap can change much with the method, and these results with it.", "The sums count the calculated bands' states within 1.2 eV of the band edges, with BoltzTraP2's limit on the Fermi function's argument (fd._FD_XMAX) set to 60. For the second set, our script finds the mean squared velocity at each energy in bins of 0.005 meV, on up to eight randomly shifted k-meshes.", "BoltzTraP2 interpolated the bands from 977 k-points that symmetry leaves distinct, and misses further points near the edges by about 11 meV. The crystal's lattice planes lie up to 14.0 Å apart, so each k-point near a band edge was put on a line of 16 across the zone, at right angles to those planes. As a check, the sums were repeated with lines of half as many, and with a Fourier series that is smoother from one line to the next, and on a coarser mesh of the interpolated bands, each time with other random shifts. That changes the given tables of Seebeck coefficients and conductivities by 5% or less, with a coefficient's size taken as at least 86 μV/K and at most 500. Any that it changes by over 5%, or doesn't give, is null, as is an axis's coefficient wherever its conductivity is. So is any mass or power factor that rests on one, or itself changes by over 10%, or whose best doping isn't settled.", "The values without an axis are for grains of all orientations side by side. It can conduct under 5% as well along c as it does at best, so the coefficient there is of little use, and a few carriers of the other sign can set it.", "The highest power factor is sought among the dopings of 10¹⁷ to 10²¹ per cm³ that give the coefficient the carriers' own sign, and leave the Fermi level within 0.5 eV of the gap. At 600 and 900 K it is still rising at one of those limits.", "The remaining notes are on the crystal's structure and ground state.", "In r²SCAN+rVV10, a gap as narrow as this crystal's is often half the real one, or less."]}, "run_times": {"this_property": ["r²SCAN single point, 2 runs (10 atoms): 10 s (50 k-points) and 14 s (196 k-points) on 4 vCPUs (AMD EPYC).", "r²SCAN single point with band energies, 6 runs (10 atoms, 128 k-points): from 13 s (bands at 25 k-points) to 23 s (bands at 87 k-points) on 4 vCPUs (AMD EPYC), summing to 98 s.", "r²SCAN+SOC single point with band energies, 4 runs (10 atoms, 128 k-points): from 18 s (bands at 30 k-points) to 62 s (bands at 262 k-points) on 16 vCPUs (Intel Xeon), summing to 2.7 min.", "r²SCAN+SOC single point with band energies, 2 runs (10 atoms, 128 k-points): 1.7 min (bands at 207 k-points) and 2.0 min (bands at 206 k-points) on 16 vCPUs (Intel Xeon).", "BoltzTraP2, band interpolation and Boltzmann transport, 4 runs (10 atoms, 8 bands): from 29 s to 54 s (both of those: 977 irreducible k-points) on 4 vCPUs (AMD EPYC), summing to 2.4 min.", "Together these used 2.0 vCPU-hours."]}}